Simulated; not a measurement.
{"material": "amorphous Ti₀.₆Hf₀.₄O₂ on Ge", "family": "amorphous insulators on silicon, germanium and other cubic channels", "design": {"channel": "Ge", "host": "Ti", "guest": "Hf", "share": 0.4, "nitrogen": 0}, "what": "one periodic stack of amorphous Ti₀.₆Hf₀.₄O₂ and Ge(001), with two interfaces", "formula": "Hf16Ti24Ge88O96", "method": "A stack is periodic, with two abrupt interfaces on Ge(001), and has no native oxide, interlayer, hydrogen or fixed charge. The insulator has just enough extra anions to take the electrons of the faces' cut bonds. The insulator was melted and quenched between the faces by the learned potential PET-MAD, with every mass set to 25 u, under restraints that keep the channel whole, its back bonds free of anions, the anions apart and the film unpolarised. Then r²SCAN relaxed it for up to about eight steps at one k-point, with the channel's inner planes held, and lined up the two sides by the potentials at their atoms. The insulator's edges are medians over 6 cells of the glass alone, which PET-MAD quenched and r²SCAN relaxed. They are from PBE0 with 1/ε∞ of exact exchange, in one snapshot of PET-MAD's zero-point and 300 K vibrations. The channel's edges are HSE06's at r²SCAN's lattice, with the valence edge raised as spin–orbit coupling raises r²SCAN's. The code is our DFT code, but for the channel's lattice and spin–orbit shift and the glass's ε∞, which are VASP's.", "check_against_measurements": {"summary": "This method failed its check, against internal photoemission from one group on 12 channels and photoemission from seven groups on silicon. Between channels, a change in the insulator's conduction edge over the channel's valence edge was 0.68 eV off (root mean square), where 0.5 was allowed and predicting no change gives 0.70. A change of insulator was 0.69 eV off for electrons, against 0.64, and 0.87 for holes, against 0.92. Without silica, both were about twice as far off as predicting no change. Against internal photoemission, the conduction edges of insulators other than silica lay 0.5 eV too low on silicon, on average, and 0.5 eV too high on germanium. Barriers for holes were 0.7 eV too high on average, and Al₂O₃'s and HfO₂'s on silicon 0.9 to 2.3 eV too high. Nine of the alloy channels weren't compared, SiGe among them. The channel's gap, which the barrier for electrons subtracts, is unchecked, as are the density, the permittivity and the bonds.", "properties": {}}, "caveats": ["The potential feels no long-range field, and it sets where the ions near the interface end up, and so the interface's dipole. Melting eight pairs again in r²SCAN moved their mean barriers by up to 0.7 eV, and the standard errors leave that out.", "A stack has a gap if r²SCAN gives it over 0.3 eV at its one k-point. The others are averaged in, and the mean is unsound if they are the majority.", "By our own rule, a cell is partly crystallised if its cations' strongest Bragg peak is over half a perfect crystal's. Glassy ones have 0.15 to 0.4 of it, and some lie between.", "The hybrid's gaps of these glasses can miss those of real films by about 2 eV either way. Silica's is 9.9 eV against a measured 8.9 (Afanas'ev and Stesmans, 2000)."], "this_stack": {"electron_barrier_ev": 1.531, "hole_barrier_ev": 2.765, "r2scan_gap_at_one_k_point_ev": 0.445}, "mean_of_all_stacks": {"electron_barrier_ev": 1.535, "hole_barrier_ev": 2.761, "percent_with_a_gap": 100.0}, "partly_crystallised": false, "strongest_bragg_peak_of_the_cations": 0.353, "mean_atom_of_the_channel_faces": {"bonds_to_insulator_anions": 1.938, "bonds_to_insulator_cations": 0.0, "bonds_along_the_face": 0.0, "share_with_under_four_bonds": 0.062}, "largest_force_left_ev_angstrom": 0.132, "quench_ps": 13.8, "structure_from_learned_potential": {"lattice_angstrom": [[11.361, 0.0, 0.0], [0.0, 11.361, 0.0], [0.0, 0.0, 31.631]], "sites_fractional": [["Ge", 0.045, 0.0133, 0.4512], ["Ge", 0.2419, 0.2363, 0.4443], ["Ge", 0.0093, 0.5135, 0.4516], ["Ge", 0.2187, 0.727, 0.4499], ["Ge", 0.5195, 0.0235, 0.4401], ["Ge", 0.7311, 0.2392, 0.4583], ["Ge", 0.5413, 0.5336, 0.4521], ["Ge", 0.7439, 0.7453, 0.4487], ["Ge", 0.125, 0.3833, 0.405], ["Ge", 0.3789, 0.1326, 0.3983], ["Ge", 0.1297, 0.8708, 0.4013], ["Ge", 0.3789, 0.6264, 0.4093], ["Ge", 0.6376, 0.382, 0.4074], ["Ge", 0.8812, 0.127, 0.413], ["Ge", 0.6295, 0.8738, 0.4023], ["Ge", 0.8804, 0.6288, 0.4046], ["Ge", 0.9994, 0.2498, 0.3624], ["Ge", 0.252, 1.0, 0.3579], ["Ge", 0.9983, 0.7523, 0.3585], ["Ge", 0.257, 0.5023, 0.361], ["Ge", 0.5085, 0.262, 0.3594], ["Ge", 0.7577, 0.0046, 0.3618], ["Ge", 0.4975, 0.7506, 0.3606], ["Ge", 0.7563, 0.5037, 0.3601], ["Ge", 0.125, 0.125, 0.3143], ["Ge", 0.375, 0.375, 0.3143], ["Ge", 0.125, 0.625, 0.3143], ["Ge", 0.375, 0.875, 0.3143], ["Ge", 0.625, 0.125, 0.3143], ["Ge", 0.875, 0.375, 0.3143], ["Ge", 0.625, 0.625, 0.3143], ["Ge", 0.875, 0.875, 0.3143], ["Ge", 0.0, 0.0, 0.2694], ["Ge", 0.25, 0.25, 0.2694], ["Ge", 0.0, 0.5, 0.2694], ["Ge", 0.25, 0.75, 0.2694], ["Ge", 0.5, 0.0, 0.2694], ["Ge", 0.75, 0.25, 0.2694], ["Ge", 0.5, 0.5, 0.2694], ["Ge", 0.75, 0.75, 0.2694], ["Ge", 0.125, 0.375, 0.2245], ["Ge", 0.375, 0.125, 0.2245], ["Ge", 0.125, 0.875, 0.2245], ["Ge", 0.375, 0.625, 0.2245], ["Ge", 0.625, 0.375, 0.2245], ["Ge", 0.875, 0.125, 0.2245], ["Ge", 0.625, 0.875, 0.2245], ["Ge", 0.875, 0.625, 0.2245], ["Ge", 0.0, 0.25, 0.1796], ["Ge", 0.25, 0.0, 0.1796], ["Ge", 0.0, 0.75, 0.1796], ["Ge", 0.25, 0.5, 0.1796], ["Ge", 0.5, 0.25, 0.1796], ["Ge", 0.75, 0.0, 0.1796], ["Ge", 0.5, 0.75, 0.1796], ["Ge", 0.75, 0.5, 0.1796], ["Ge", 0.125, 0.125, 0.1347], ["Ge", 0.375, 0.375, 0.1347], ["Ge", 0.125, 0.625, 0.1347], ["Ge", 0.375, 0.875, 0.1347], ["Ge", 0.625, 0.125, 0.1347], ["Ge", 0.875, 0.375, 0.1347], ["Ge", 0.625, 0.625, 0.1347], ["Ge", 0.875, 0.875, 0.1347], ["Ge", 0.002, 0.0029, 0.0854], ["Ge", 0.2392, 0.2526, 0.0888], ["Ge", 0.9999, 0.5048, 0.0883], ["Ge", 0.2472, 0.7582, 0.0854], ["Ge", 0.4978, 0.9978, 0.0873], ["Ge", 0.7468, 0.2516, 0.0922], ["Ge", 0.4969, 0.5047, 0.0941], ["Ge", 0.7466, 0.755, 0.0892], ["Ge", 0.1125, 0.375, 0.041], ["Ge", 0.3644, 0.1251, 0.0461], ["Ge", 0.1298, 0.8869, 0.034], ["Ge", 0.3802, 0.6221, 0.0473], ["Ge", 0.6222, 0.3824, 0.053], ["Ge", 0.8689, 0.1399, 0.0447], ["Ge", 0.6141, 0.8626, 0.0402], ["Ge", 0.8809, 0.6404, 0.0449], ["Ge", 0.9452, 0.295, 0.9954], ["Ge", 0.2609, 0.0242, 0.9869], ["Ge", 0.9768, 0.7782, 0.9911], ["Ge", 0.2716, 0.4801, 0.0054], ["Ge", 0.4771, 0.2775, 0.0124], ["Ge", 0.7566, 0.9925, 0.0041], ["Ge", 0.5282, 0.6924, 0.9951], ["Ge", 0.7469, 0.5069, 0.0108], ["Ti", 0.2017, 0.22, 0.8987], ["Ti", 0.7883, 0.1077, 0.6653], ["O", 0.6468, 0.2016, 0.6844], ["O", 0.9685, 0.5119, 0.8053], ["O", 0.2033, 0.5718, 0.7718], ["O", 0.5577, 0.1994, 0.974], ["Ti", 0.5133, 0.4914, 0.8518], ["Ti", 0.4983, 0.6976, 0.6762], ["O", 0.4287, 0.4884, 0.7891], ["Hf", 0.8751, 0.9182, 0.9129], ["Hf", 0.6218, 0.832, 0.8341], ["O", 0.8729, 0.0756, 0.8779], ["Ti", 0.9967, 0.1531, 0.7335], ["Hf", 0.4435, 0.4515, 0.7231], ["O", 0.2903, 0.0014, 0.5616], ["O", 0.5032, 0.388, 0.6676], ["O", 0.6955, 0.4689, 0.7861], ["O", 0.8707, 0.6359, 0.6541], ["O", 0.0047, 0.74, 0.848], ["Ti", 0.6335, 0.1423, 0.9296], ["O", 0.462, 0.2914, 0.7489], ["O", 0.2152, 0.3653, 0.9114], ["Ti", 0.0035, 0.0563, 0.8388], ["Ti", 0.7378, 0.5709, 0.679], ["Hf", 0.1788, 0.8822, 0.545], ["O", 0.9901, 0.764, 0.7664], ["O", 0.3796, 0.6205, 0.7102], ["O", 0.5729, 0.3371, 0.5833], ["Hf", 0.2827, 0.5404, 0.9029], ["O", 0.0614, 0.5309, 0.711], ["Ti", 0.6253, 0.3242, 0.6397], ["Ti", 0.5604, 0.1666, 0.7322], ["O", 0.2062, 0.7512, 0.8173], ["O", 0.5226, 0.3227, 0.8338], ["O", 0.593, 0.5769, 0.7154], ["O", 0.1646, 0.217, 0.7137], ["O", 0.6773, 0.1869, 0.7735], ["O", 0.9107, 0.4163, 0.8898], ["O", 0.95, 0.1148, 0.6557], ["Hf", 0.6591, 0.2076, 0.8372], ["O", 0.6481, 0.5975, 0.9809], ["Ti", 0.7064, 0.1735, 0.5595], ["O", 0.7264, 0.2432, 0.9039], ["O", 0.2335, 0.3188, 0.7868], ["O", 0.4985, 0.4636, 0.499], ["O", 0.6387, 0.6451, 0.4711], ["Ti", 0.8861, 0.7953, 0.8138], ["Hf", 0.4386, 0.937, 0.7446], ["O", 0.2887, 0.938, 0.8768], ["O", 0.1458, 0.746, 0.7068], ["O", 0.115, 0.6232, 0.4701], ["O", 0.8368, 0.4045, 0.9827], ["Hf", 0.9727, 0.6836, 0.7078], ["O", 0.2086, 0.5791, 0.6433], ["O", 0.3816, 0.2547, 0.5284], ["O", 0.2193, 0.1244, 0.9473], ["Hf", 0.4193, 0.086, 0.5357], ["O", 0.0309, 0.923, 0.5848], ["O", 0.4251, 0.6876, 0.6257], ["O", 0.6666, 0.0239, 0.8271], ["O", 0.3968, 0.6299, 0.8567], ["O", 0.9902, 0.3153, 0.7363], ["O", 0.1619, 0.5372, 0.8582], ["O", 0.8831, 0.9126, 0.9849], ["O", 0.2284, 0.5648, 0.9628], ["Ti", 0.1408, 0.3714, 0.7427], ["O", 0.8388, 0.0862, 0.7258], ["O", 0.8161, 0.7957, 0.5762], ["O", 0.4166, 0.0909, 0.706], ["O", 0.8899, 0.9613, 0.8054], ["Hf", 0.3577, 0.6548, 0.7951], ["O", 0.657, 0.6958, 0.6514], ["O", 0.5537, 0.6874, 0.7997], ["O", 0.4725, 0.9038, 0.8069], ["Hf", 0.1619, 0.8603, 0.7616], ["O", 0.9597, 0.763, 0.937], ["O", 0.2698, 0.4268, 0.7093], ["O", 0.7243, 0.8466, 0.7795], ["O", 0.4889, 0.8399, 0.6942], ["O", 0.2709, 0.0009, 0.7531], ["Hf", 0.4205, 0.0277, 0.8505], ["O", 0.3592, 0.9241, 0.9619], ["Ti", 0.9042, 0.2618, 0.8913], ["Ti", 0.3815, 0.2719, 0.8047], ["Hf", 0.0489, 0.974, 0.6489], ["Hf", 0.8851, 0.9103, 0.5373], ["O", 0.9593, 0.2279, 0.9464], ["Ti", 0.2122, 0.5913, 0.7], ["Ti", 0.2479, 0.0861, 0.7026], ["O", 0.3528, 0.4909, 0.5706], ["O", 0.0409, 0.9432, 0.8904], ["Ti", 0.152, 0.8393, 0.8664], ["O", 0.8104, 0.0598, 0.5452], ["O", 0.4326, 0.4474, 0.8969], ["O", 0.3307, 0.7951, 0.7557], ["O", 0.661, 0.5136, 0.8681], ["O", 0.0122, 0.1398, 0.7881], ["O", 0.2158, 0.0241, 0.6511], ["O", 0.2155, 0.7361, 0.5748], ["Ti", 0.3792, 0.8254, 0.9167], ["O", 0.7275, 0.2701, 0.5127], ["O", 0.51, 0.8815, 0.8844], ["Ti", 0.7456, 0.0134, 0.774], ["O", 0.5382, 0.1231, 0.8848], ["O", 0.3155, 0.1866, 0.8565], ["O", 0.7791, 0.8378, 0.8694], ["O", 0.8098, 0.6251, 0.7297], ["O", 0.748, 0.9671, 0.6477], ["O", 0.6073, 0.0053, 0.7386], ["Ti", 0.2995, 0.6221, 0.5997], ["Ti", 0.0907, 0.606, 0.816], ["O", 0.7369, 0.4282, 0.6552], ["O", 0.2511, 0.8164, 0.4927], ["O", 0.5715, 0.09, 0.5637], ["O", 0.0374, 0.9412, 0.5022], ["O", 0.8137, 0.292, 0.834], ["O", 0.8116, 0.8329, 0.4872], ["O", 0.4601, 0.709, 0.9458], ["O", 0.154, 0.1211, 0.4658], ["O", 0.7479, 0.2056, 0.6157], ["O", 0.4428, 0.1221, 0.795], ["O", 0.9336, 0.4315, 0.4859], ["O", 0.0575, 0.2003, 0.8691], ["O", 0.7885, 0.6594, 0.816], ["O", 0.9474, 0.8365, 0.6694], ["Hf", 0.797, 0.7995, 0.6354], ["O", 0.0825, 0.998, 0.7163], ["Ti", 0.4537, 0.3893, 0.5468], ["O", 0.7252, 0.0129, 0.9473], ["Ti", 0.6838, 0.6137, 0.7716], ["O", 0.2385, 0.7403, 0.9049], ["O", 0.4408, 0.9885, 0.4859], ["Hf", 0.8197, 0.4732, 0.8379], ["O", 0.3802, 0.3768, 0.9871], ["O", 0.1194, 0.9493, 0.8177], ["O", 0.6179, 0.1287, 0.4615]]}, "structure_after_r2scan": {"lattice_angstrom": [[11.361, 0.0, 0.0], [0.0, 11.361, 0.0], [0.0, 0.0, 31.631]], "sites_fractional": [["Ge", 0.0416, 0.0052, 0.4508], ["Ge", 0.2316, 0.2241, 0.4371], ["Ge", 0.0036, 0.5077, 0.4496], ["Ge", 0.2157, 0.7181, 0.449], ["Ge", 0.5209, 0.0163, 0.4382], ["Ge", 0.7293, 0.2316, 0.4575], ["Ge", 0.5417, 0.5278, 0.4508], ["Ge", 0.7424, 0.7391, 0.4463], ["Ge", 0.1223, 0.3838, 0.4033], ["Ge", 0.3836, 0.1264, 0.3966], ["Ge", 0.129, 0.865, 0.4015], ["Ge", 0.3786, 0.6219, 0.4099], ["Ge", 0.6397, 0.3777, 0.4076], ["Ge", 0.8799, 0.1224, 0.4142], ["Ge", 0.631, 0.8697, 0.4011], ["Ge", 0.8797, 0.6256, 0.4036], ["Ge", 0.9977, 0.2448, 0.362], ["Ge", 0.2485, 0.9968, 0.3574], ["Ge", 0.9966, 0.7504, 0.3575], ["Ge", 0.2576, 0.5009, 0.3601], ["Ge", 0.509, 0.2622, 0.3586], ["Ge", 0.7575, 0.0038, 0.361], ["Ge", 0.4959, 0.7477, 0.36], ["Ge", 0.755, 0.5018, 0.3592], ["Ge", 0.125, 0.125, 0.3143], ["Ge", 0.375, 0.375, 0.3143], ["Ge", 0.125, 0.625, 0.3143], ["Ge", 0.375, 0.875, 0.3143], ["Ge", 0.625, 0.125, 0.3143], ["Ge", 0.875, 0.375, 0.3143], ["Ge", 0.625, 0.625, 0.3143], ["Ge", 0.875, 0.875, 0.3143], ["Ge", 0.0, 0.0, 0.2694], ["Ge", 0.25, 0.25, 0.2694], ["Ge", 0.0, 0.5, 0.2694], ["Ge", 0.25, 0.75, 0.2694], ["Ge", 0.5, 0.0, 0.2694], ["Ge", 0.75, 0.25, 0.2694], ["Ge", 0.5, 0.5, 0.2694], ["Ge", 0.75, 0.75, 0.2694], ["Ge", 0.125, 0.375, 0.2245], ["Ge", 0.375, 0.125, 0.2245], ["Ge", 0.125, 0.875, 0.2245], ["Ge", 0.375, 0.625, 0.2245], ["Ge", 0.625, 0.375, 0.2245], ["Ge", 0.875, 0.125, 0.2245], ["Ge", 0.625, 0.875, 0.2245], ["Ge", 0.875, 0.625, 0.2245], ["Ge", 0.0, 0.25, 0.1796], ["Ge", 0.25, 0.0, 0.1796], ["Ge", 0.0, 0.75, 0.1796], ["Ge", 0.25, 0.5, 0.1796], ["Ge", 0.5, 0.25, 0.1796], ["Ge", 0.75, 0.0, 0.1796], ["Ge", 0.5, 0.75, 0.1796], ["Ge", 0.75, 0.5, 0.1796], ["Ge", 0.125, 0.125, 0.1347], ["Ge", 0.375, 0.375, 0.1347], ["Ge", 0.125, 0.625, 0.1347], ["Ge", 0.375, 0.875, 0.1347], ["Ge", 0.625, 0.125, 0.1347], ["Ge", 0.875, 0.375, 0.1347], ["Ge", 0.625, 0.625, 0.1347], ["Ge", 0.875, 0.875, 0.1347], ["Ge", 0.0015, 0.0012, 0.0857], ["Ge", 0.2399, 0.2487, 0.0885], ["Ge", 0.0022, 0.5013, 0.0887], ["Ge", 0.2483, 0.7562, 0.0861], ["Ge", 0.4985, 0.9949, 0.0877], ["Ge", 0.7479, 0.2494, 0.0925], ["Ge", 0.4974, 0.503, 0.0941], ["Ge", 0.7476, 0.7531, 0.0894], ["Ge", 0.1112, 0.3692, 0.0402], ["Ge", 0.3653, 0.1195, 0.0456], ["Ge", 0.1277, 0.881, 0.0346], ["Ge", 0.3769, 0.6174, 0.0471], ["Ge", 0.6215, 0.3778, 0.0529], ["Ge", 0.8657, 0.1342, 0.0442], ["Ge", 0.6125, 0.8574, 0.0398], ["Ge", 0.8794, 0.6336, 0.0458], ["Ge", 0.9412, 0.2867, 0.9952], ["Ge", 0.2606, 0.0109, 0.9881], ["Ge", 0.9733, 0.7698, 0.9932], ["Ge", 0.272, 0.4722, 0.0054], ["Ge", 0.478, 0.2718, 0.0123], ["Ge", 0.7569, 0.983, 0.0047], ["Ge", 0.5277, 0.6837, 0.9958], ["Ge", 0.7469, 0.5007, 0.0112], ["Ti", 0.1988, 0.1962, 0.898], ["Ti", 0.7854, 0.0873, 0.6637], ["O", 0.6458, 0.179, 0.6834], ["O", 0.9591, 0.4903, 0.8034], ["O", 0.1963, 0.5398, 0.7713], ["O", 0.5573, 0.1915, 0.9736], ["Ti", 0.5065, 0.463, 0.8503], ["Ti", 0.4933, 0.6728, 0.6767], ["O", 0.4252, 0.4613, 0.7874], ["Hf", 0.8695, 0.8983, 0.9131], ["Hf", 0.6179, 0.8073, 0.8336], ["O", 0.8692, 0.055, 0.877], ["Ti", 0.9939, 0.1287, 0.7324], ["Hf", 0.4384, 0.4251, 0.7219], ["O", 0.2882, 0.9927, 0.5591], ["O", 0.4954, 0.3571, 0.6671], ["O", 0.6914, 0.4461, 0.784], ["O", 0.8667, 0.6132, 0.6526], ["O", 0.9999, 0.7145, 0.8468], ["Ti", 0.6285, 0.1262, 0.9298], ["O", 0.4573, 0.2649, 0.7479], ["O", 0.2102, 0.3413, 0.9113], ["Ti", 0.9991, 0.0321, 0.8382], ["Ti", 0.7325, 0.5507, 0.6769], ["Hf", 0.1787, 0.8704, 0.5447], ["O", 0.9829, 0.7415, 0.7648], ["O", 0.3731, 0.5957, 0.7113], ["O", 0.5631, 0.3196, 0.5816], ["Hf", 0.2776, 0.5144, 0.9014], ["O", 0.056, 0.5071, 0.7083], ["Ti", 0.618, 0.3013, 0.6374], ["Ti", 0.5576, 0.1431, 0.7305], ["O", 0.1994, 0.7228, 0.8155], ["O", 0.5196, 0.2947, 0.8317], ["O", 0.5863, 0.5515, 0.7135], ["O", 0.1614, 0.1929, 0.712], ["O", 0.6724, 0.163, 0.7728], ["O", 0.906, 0.3952, 0.888], ["O", 0.9472, 0.0952, 0.6549], ["Hf", 0.6563, 0.1814, 0.8366], ["O", 0.6479, 0.5908, 0.981], ["Ti", 0.7042, 0.1563, 0.5572], ["O", 0.7238, 0.2218, 0.9029], ["O", 0.2294, 0.292, 0.7858], ["O", 0.5047, 0.4556, 0.4984], ["O", 0.637, 0.6409, 0.4693], ["Ti", 0.881, 0.7712, 0.8128], ["Hf", 0.4338, 0.9141, 0.7449], ["O", 0.2825, 0.9167, 0.8761], ["O", 0.1422, 0.72, 0.7063], ["O", 0.1101, 0.6157, 0.4688], ["O", 0.8354, 0.3979, 0.9825], ["Hf", 0.9679, 0.6605, 0.7064], ["O", 0.2026, 0.5567, 0.6407], ["O", 0.3792, 0.2427, 0.5214], ["O", 0.2137, 0.1041, 0.9471], ["Hf", 0.4163, 0.075, 0.5318], ["O", 0.0293, 0.9044, 0.5839], ["O", 0.4246, 0.6563, 0.6256], ["O", 0.6636, 0.9987, 0.826], ["O", 0.3901, 0.5986, 0.8542], ["O", 0.9885, 0.2913, 0.736], ["O", 0.1515, 0.5117, 0.8586], ["O", 0.884, 0.9055, 0.9855], ["O", 0.2297, 0.5484, 0.9607], ["Ti", 0.1389, 0.3471, 0.7419], ["O", 0.8352, 0.0632, 0.725], ["O", 0.814, 0.7793, 0.5751], ["O", 0.4137, 0.0669, 0.7048], ["O", 0.8858, 0.9373, 0.8049], ["Hf", 0.351, 0.6269, 0.7929], ["O", 0.6531, 0.6784, 0.6515], ["O", 0.5469, 0.6648, 0.7976], ["O", 0.4699, 0.8804, 0.8067], ["Hf", 0.1569, 0.8365, 0.76], ["O", 0.9537, 0.7479, 0.9392], ["O", 0.2652, 0.4023, 0.7072], ["O", 0.7202, 0.8227, 0.7791], ["O", 0.4826, 0.815, 0.6946], ["O", 0.2658, 0.9769, 0.7514], ["Hf", 0.4169, 0.0031, 0.8506], ["O", 0.3549, 0.9084, 0.9622], ["Ti", 0.9022, 0.2408, 0.891], ["Ti", 0.3773, 0.2441, 0.8037], ["Hf", 0.0442, 0.953, 0.6479], ["Hf", 0.8851, 0.8942, 0.5363], ["O", 0.9532, 0.2147, 0.9466], ["Ti", 0.2064, 0.565, 0.6973], ["Ti", 0.2461, 0.0624, 0.701], ["O", 0.3448, 0.4729, 0.5668], ["O", 0.0334, 0.9179, 0.8882], ["Ti", 0.1475, 0.8145, 0.8644], ["O", 0.8086, 0.0423, 0.5444], ["O", 0.4262, 0.4178, 0.8952], ["O", 0.3259, 0.7726, 0.7558], ["O", 0.6544, 0.4865, 0.8666], ["O", 0.0115, 0.1132, 0.787], ["O", 0.2115, 0.9989, 0.6498], ["O", 0.2218, 0.7261, 0.5757], ["Ti", 0.3728, 0.8073, 0.9175], ["O", 0.73, 0.2581, 0.5125], ["O", 0.5042, 0.8585, 0.884], ["Ti", 0.7416, 0.9893, 0.7727], ["O", 0.5367, 0.0995, 0.8841], ["O", 0.3137, 0.163, 0.8562], ["O", 0.775, 0.8162, 0.8697], ["O", 0.8032, 0.6051, 0.728], ["O", 0.7463, 0.9452, 0.6472], ["O", 0.6034, 0.9816, 0.7379], ["Ti", 0.2964, 0.6024, 0.598], ["Ti", 0.0846, 0.579, 0.8153], ["O", 0.7257, 0.4099, 0.6515], ["O", 0.2482, 0.8038, 0.493], ["O", 0.5679, 0.0752, 0.56], ["O", 0.0374, 0.9345, 0.502], ["O", 0.8094, 0.2684, 0.8328], ["O", 0.8126, 0.8235, 0.4855], ["O", 0.4571, 0.6943, 0.9466], ["O", 0.151, 0.1154, 0.4636], ["O", 0.7409, 0.185, 0.6141], ["O", 0.4359, 0.0943, 0.794], ["O", 0.9231, 0.4214, 0.4813], ["O", 0.0542, 0.1762, 0.8687], ["O", 0.7791, 0.6374, 0.8157], ["O", 0.9457, 0.8126, 0.6676], ["Hf", 0.7943, 0.7779, 0.634], ["O", 0.0768, 0.9736, 0.7149], ["Ti", 0.4502, 0.3753, 0.5431], ["O", 0.721, 0.9982, 0.9479], ["Ti", 0.6777, 0.5914, 0.77], ["O", 0.2379, 0.7183, 0.9026], ["O", 0.4351, 0.9777, 0.4822], ["Hf", 0.8127, 0.4487, 0.8366], ["O", 0.3817, 0.3707, 0.9868], ["O", 0.1166, 0.9238, 0.8165], ["O", 0.6129, 0.1245, 0.4612]]}, "definitions": "The barrier for holes is the channel's valence edge less the insulator's, and that for electrons is the insulator's conduction edge less the channel's. By our own rule, the glass's valence edge passes over one filled level for every 20 anions, which in oxides usually puts it 0.2 to 0.7 eV under the highest, and with nitrogen can put it further. Its conduction edge passes over up to as many empty levels that are spread over fewer than ten atoms.", "run_times": ["r²SCAN and HSE06 on the channel's crystal in our DFT code (8 atoms): 44 s on 16 vCPUs (Intel Xeon).", "melt, quench and vibrations of the glass with PET-MAD, 6 runs (105 atoms): 894 to 1,101 s each on 4 vCPUs (Intel Xeon).", "r²SCAN relaxation of the glass in our DFT code, 6 runs (105 atoms): 194 to 494 s each on 16 vCPUs (AMD EPYC).", "levels of the glass in our DFT code, once with HSE06 and twice with dielectric-dependent PBE0, 6 runs (105 atoms): 345 to 821 s each on 16 vCPUs (AMD EPYC, Intel Xeon).", "melt and quench of the insulator on the channel with PET-MAD, 10 runs (224 atoms): 819 to 1,244 s each on 16 vCPUs (AMD EPYC, Intel Xeon).", "r²SCAN relaxation of the stack in our DFT code, 10 runs (224 atoms): 231 to 688 s each on 16 vCPUs (AMD EPYC, Intel Xeon)."]}